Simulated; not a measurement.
{"formula": "Pb3Cd3(BO3)4", "space_group": "P6_3/m", "property": "band gap", "method": {"name": "HSE06, without phonons or spin–orbit coupling, but for the values that name the coupling", "program": "dft", "known_error": "In our tests on 150 semiconductors to which it gave 1 to 4 eV, HSE06 missed the measured gap by 0.3 eV on average, and was up to about 1 eV too narrow in ionic ones."}, "notes": ["HSE06's band edges were sought on its k-mesh, at points where the ground state's bands lie at or near their edges, and where its own levels pointed to a narrower gap. So a place that symmetry doesn't fix is usually taken from those bands, and is only rough.", "The change that spin–orbit coupling makes to the gap is from HSE06 made self-consistent with it.", "In our tests on 16 gaps under 4 eV, HSE06 with the coupling was 0.2 eV narrower than measured on average, and it can be 1 eV narrower in an ionic crystal.", "Coordinates of k are in the reciprocal axes of the conventional cell."], "values": {"band_gap_eV": 3.83, "gap_type": "indirect", "valence_top_at": "near k = (0.5, 0, 0.44)", "conduction_bottom_at": "Γ", "least_direct_gap_eV": 3.99, "least_direct_gap_at": "Γ", "band_gap_with_spin_orbit_eV": 3.74, "least_direct_gap_with_spin_orbit_eV": 3.93}, "structure": {"cell": {"a": 10.027, "c": 7.009}, "sites": [["Pb", "6h", 0.134, 0.2864, 0.25], ["Cd", "6g", 0.5, 0, 0], ["B", "2c", "1/3", "2/3", 0.25], ["B", "6h", 0.3932, 0.1911, 0.25], ["O", "6h", 0.1876, 0.5374, 0.25], ["O", "6h", 0.4519, 0.3462, 0.25], ["O", "12i", 0.1059, 0.7524, 0.5822]], "relaxed_in": "r²SCAN", "starting_structure": "a calculated one from the Materials Project"}, "ground_state": {"method": "r²SCAN", "program": "dft", "energy_above_hull_meV_per_atom": 0, "band_gap_eV": 3.05, "band_gap_with_spin_orbit_eV": 2.97, "magnetic_order": "none"}, "run_times": {"this_property": ["HSE06 single point with band energies, 2 runs (44 atoms, 12 k-points): 41 s (bands at 1 k-point) and 53 s (bands at 5 k-points) on 16 vCPUs (AMD EPYC).", "HSE06+SOC single point with band energies (44 atoms, 12 k-points, bands at 1 k-point): 2.9 min on 32 vCPUs (AMD EPYC).", "Together these used 2.0 vCPU-hours."]}}